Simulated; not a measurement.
{"formula": "Y2MgIn2", "space_group": "P4/mbm", "property": "plasma frequency and Fermi velocity", "method": {"name": "r²SCAN", "program": "The DFT code and BoltzTraP2 26.3.1", "known_error": "In our tests on 28 metals, its plasma frequencies missed the measured ones by 13% in the median and were mostly too high, most of all in the magnets Fe and FeSn, at 1.7 and 2.6 times the measured."}, "notes": ["BoltzTraP2 interpolated the bands from 3471 irreducible k-points. The sums over the Fermi surface are at 300 K, without spin–orbit coupling. The plasma frequency is Drude's, unscreened. All electrons are taken to have one mean free path λ, which isn't calculated. Correlations that make electrons heavier are left out."], "structure": {"cell": {"a": 7.66, "c": 4.581}, "sites": [["Y", "4g", 0.1687, 0.6687, 0], ["Mg", "2b", 0, 0, 0.5], ["In", "4h", 0.3664, 0.8664, 0.5]], "relaxed_in": "r²SCAN", "starting_structure": "a calculated one from the Alexandria database"}, "values": {"plasma_frequency_eV": 3.57, "rms_fermi_velocity_1e5_m_per_s": 4.52, "resistivity_times_mean_free_path_1e-16_ohm_m2": 18.5, "lowest_plasma_frequency_eV": 3.52, "highest_plasma_frequency_eV": 3.69, "resistivity_times_mean_free_path_along_best_axis_1e-16_ohm_m2": 15.8, "resistivity_times_mean_free_path_along_worst_axis_1e-16_ohm_m2": 20.2}, "ground_state": {"method": "r²SCAN", "program": "dft", "energy_above_hull_meV_per_atom": 33, "magnetic_order": "none"}, "notes_on_the_results": {"notes": ["The plasma frequency is 3.52 eV in the ab plane and 3.69 along c, with a root mean square of 3.57. On their own k-mesh, these sums have 0.64 states per eV and atom at the Fermi level.", "The resistivity times λ is 20.2 × 10⁻¹⁶ Ω m² in the ab plane and 15.8 along c, with a harmonic mean of 18.5."]}, "run_times": {"this_property": ["r²SCAN single point with band energies (10 atoms, 160 k-points, bands at 40 k-points): 14 s on 4 vCPUs (AMD EPYC).", "r²SCAN single point with band energies, 11 runs (10 atoms, 160 k-points): from 7 s (bands at 90 k-points) to 40 s (bands at 1,736 k-points) on 16 vCPUs (AMD EPYC), summing to 3.8 min.", "BoltzTraP2, band interpolation and Boltzmann transport, 5 runs (10 atoms): from 4 s (7 bands, 40 irreducible k-points) to 20 s (8 bands, 1,305 irreducible k-points) on 4 vCPUs (AMD EPYC), summing to 40 s.", "BoltzTraP2, band interpolation and Boltzmann transport (10 atoms, 8 bands, 3,471 irreducible k-points): 66 s on 32 vCPUs (AMD EPYC).", "Together these used 99 vCPU-minutes."]}}